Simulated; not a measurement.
{"formula": "Rb3Y2PuSe6", "space_group": "C2/m", "property": "effective masses", "method": {"name": "r²SCAN+rVV10 without spin–orbit coupling or phonons, as the bare bands' conductivity masses, averaged over each edge's carriers at 300 K", "program": "The DFT code and BoltzTraP2 26.3.1"}, "notes": ["A carrier's mass is the harmonic mean over directions.", "The distance to the next band is the least at one k-point, among the states within 0.1 eV of the edge.", "A density-of-states mass is that of one band with both spins which would hold as many carriers.", "The moments are held in their order, which a real crystal may have lost at 300 K. Another order, even of nearly the same energy, can halve or double a heavy mass.", "Values are capped at 50 mₑ. A heavier mass is only rough, and the interpolation's noise can make it far too light.", "In reality an actinide's 5f bands are much changed by spin–orbit coupling and by correlation, which are left out, so the figures for any edge that is made of them are only a rough guide.", "Coordinates of k are in the reciprocal axes of the conventional cell.", "The remaining notes are on the crystal's structure and ground state.", "A partly filled 5f shell has several states in r²SCAN, and a calculation can end in one that is up to 0.1 eV per atom above the lowest, with another gap and another ranking of the magnetic orders.", "r²SCAN puts the filled 5f levels of plutonium too high and the empty ones too low, so the real gap may be much wider than r²SCAN's.", "With spin–orbit coupling a gap in r²SCAN+rVV10 is usually too narrow, so it needn't be nearer the real one than the gap without.", "r²SCAN+rVV10 can choose the wrong magnetic order, or give one to a crystal that really has none."], "caution": "Some of these results are doubtful; see the notes after them.", "values": {"electron_mass_mₑ": 16, "electron_masses_by_direction_mₑ": {"along b": 6.7, "at 8° from a": 31, "at 8° from the normal to the ab plane": "over 50"}, "electron_density_of_states_mass_mₑ": 13, "effective_density_of_conduction_states_at_300_K_per_cm3": 1.2e+21, "conduction_bottom_at": "near k = (0.35, 0.52, −0.15)", "distance_to_the_next_conduction_band_of_its_spin_eV": 0.0, "distance_to_the_conduction_bottom_of_the_other_spin_eV": 0.59, "hole_mass_mₑ": "over 50", "hole_masses_by_direction_mₑ": {"at 5° from a": "over 50", "along b": "over 50", "at 5° from the normal to the ab plane": "over 50"}, "hole_density_of_states_mass_mₑ": 18, "effective_density_of_valence_states_at_300_K_per_cm3": 1.8e+21, "valence_top_at": "zone-boundary point k = (0, 1, 0)", "distance_to_the_next_valence_band_of_its_spin_eV": 0.04, "distance_to_the_valence_top_of_the_other_spin_eV": 0.96}, "structure": {"cell": {"a": 7.362, "b": 12.703, "c": 8.254, "beta": 107.27}, "sites": [["Rb", "2a", 0, 0, 0], ["Rb", "4g", 0, 0.3342, 0], ["Y", "4h", 0, 0.1667, 0.5], ["Pu", "2d", 0, 0.5, 0.5], ["Se", "4i", 0.227, 0, 0.6982], ["Se", "8j", 0.2356, 0.3309, 0.6983]], "relaxed_in": "r²SCAN+rVV10", "starting_structure": "a calculated one from the Alexandria database"}, "ground_state": {"method": "r²SCAN+rVV10", "program": "dft", "energy_above_hull_meV_per_atom": 0, "magnetic_order": "ferromagnetic", "kind_of_order_is_decided_in_this_method": false}, "notes_on_the_results": {"notes": ["The conduction band comes within 0.02 eV of its bottom at the zone-boundary point k = (0.5, 0.5, 0) too.", "Electrons, whose edge lies at a point near k = (0.35, 0.52, −0.15): 6.70 mₑ along b, 30.8 at 8° from a and 130 at 8° from the normal to the ab plane, with a harmonic mean of 15.8. Their band comes within 0.02 eV of that edge at the zone-boundary point k = (0.5, 0.5, 0), where the gap counts as direct. Their density-of-states mass, that of one band with both spins which would hold as many carriers as all their valleys do, is 13.1 mₑ. At the edge's own wavevector, the next band of its spin lies 0.11 eV higher. Among the states within 0.1 eV of the edge, that vertical distance falls to zero. The other spin's edge lies about 0.59 eV higher.", "The valence band comes within 0.02 eV of its top at the zone-boundary point k = (0.5, 0.5, 0) too.", "Holes, whose edge lies at the zone-boundary point k = (0, 1, 0): 78 mₑ at 5° from a, 250 along b and 320 at 5° from the normal to the ab plane, with a harmonic mean of 150. Their band comes within 0.02 eV of that edge at the zone-boundary point k = (0.5, 0.5, 0), where the gap counts as direct. Their density-of-states mass, that of one band with both spins which would hold as many carriers as all their valleys do, is 17.5 mₑ. At the edge's own wavevector, the next band of its spin lies 0.18 eV lower. Among the states within 0.1 eV of the edge, that vertical distance falls to about 0.04 eV. The other spin's edge lies about 0.96 eV lower.", "HSE06 puts the conduction bottom at zone-boundary point k = (0, 1, 0), so the electrons' masses may differ from these.", "HSE06 puts the valence top at Γ, so the holes' masses may differ from these.", "The gap of these bands, 0.99 eV, is well under HSE06's, 2.30, so their edges may be other states than the real ones, or have other shapes.", "The remaining notes are on the crystal's structure and ground state.", "The ground state's moments on plutonium are the spins alone, without the orbital moments that spin–orbit coupling brings. The real moments on plutonium, and their order, may be quite different, or they may vanish.", "The magnetic order is undecided, since the lowest states are too close to rank with confidence."], "on_the_method": {"known_error": "We have no test on magnets or on bands as narrow as its electrons' and holes', whose masses depend strongly on the functional, and whose real carriers often hop as small polarons."}}, "run_times": {"this_property": ["r²SCAN+rVV10 single point with band energies, 6 runs (12 atoms, 128 k-points, spin-polarised): from 85 s (bands at 1 k-point) to 5.6 min (bands at 320 k-points) on 16 vCPUs (Intel Xeon), summing to 20 min.", "BoltzTraP2, band interpolation and Boltzmann transport (12 atoms, 7 bands, 334 irreducible k-points): 5 s on 4 vCPUs (Intel Xeon).", "Together these used 5.2 vCPU-hours."]}}